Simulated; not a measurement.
{"formula": "BaGe(PO4)2", "space_group": "C2/m", "property": "point defect", "of": {"defect": "C on O's site", "site": ["O", "8j", 0.0189, 0.253, 0.3244]}, "method": {"name": "HSE06 supercell at one k-point, with the atoms held where r²SCAN left them after a search in PBEsol, and corrected for its size", "program": "VASP 6.6.1, with our DFT code for the band gap and the permittivities, and pydefect 0.10.1 for the correction", "known_error": "Only two deep acceptors' levels were checked, which were 0.06 and 0.13 eV deeper than measured."}, "notes": ["The remaining notes are on the crystal's structure and ground state.", "The gap in r²SCAN is typically 20 to 30% too narrow, by our tests."], "caution": "Some of these results are doubtful; see the notes after them.", "structure": {"cell": {"a": 7.978, "b": 5.091, "c": 7.735, "beta": 95.07}, "sites": [["Ba", "2a", 0, 0, 0], ["Ge", "2c", 0, 0, 0.5], ["P", "4i", 0.3694, 0, 0.696], ["O", "4i", 0.2291, 0, 0.5493], ["O", "4i", 0.3174, 0, 0.8794], ["O", "8j", 0.0189, 0.253, 0.3244]], "relaxed_in": "r²SCAN", "starting_structure": "a measured one from the Crystallography Open Database"}, "values": {"host_band_gap_eV": 6.54, "stable_charges": [4, 2, 0, -1, -2], "further_charges_may_be_stable": true, "transition_levels": [{"charges": "+4/+2", "above_valence_band_eV": 1.34, "below_conduction_band_eV": 5.2}, {"charges": "+2/0", "above_valence_band_eV": 2.97, "below_conduction_band_eV": 3.57}, {"charges": "0/-1", "above_valence_band_eV": 3.57, "below_conduction_band_eV": 2.97}, {"charges": "-1/-2", "above_valence_band_eV": 5.16, "below_conduction_band_eV": 1.38}]}, "ground_state": {"method": "r²SCAN", "program": "our DFT code", "energy_above_hull_meV_per_atom": 0, "magnetic_order": "none"}, "notes_on_the_results": {"notes": ["Charges from +4 to −2 were calculated, in a supercell of 96 atoms whose images lie 10.6 Å apart. There, at one mean-value k-point, away from Γ, VASP relaxed 25 defect structures with PBEsol, and then, with r²SCAN, the best at each charge that the defect held. A relaxation stops, often at its first step in the second functional, once it is predicted to gain under 4 meV more in the first or 8 meV in the second, and that gain is counted. One that runs out of steps may have up to 50 meV left. The size correction (after Kumagai and Oba) uses a static permittivity of 7.1 to 10.5 by axis. Of three sites it is on the one that is lowest at a charge of −2, by 0.68 and 1.20 eV in PBEsol. Its other charges were started only there, and on another site its levels may differ.", "VASP then ran HSE06 on seven of the defect's structures and on the perfect cell, with the atoms held. Those are the states that were stable in r²SCAN or might become so, and the hybrid hasn't tested any other charge. The valence-band top is the perfect cell's highest level, moved by r²SCAN's step from its k-point to the true top, and the gap of 6.5 eV is HSE06's by our DFT code.", "As the Fermi level rises through the gap, the defect's charge goes from +4 to +2, then 0, then −1, then −2. (+4/+2) lies 1.34 eV above the valence-band top and 5.20 eV below the conduction-band bottom. It takes more than one electron at once (negative U), and there the charge +3 lies 1.14 eV higher. (+2/0) lies 2.97 eV above the valence-band top and 3.57 eV below the conduction-band bottom. It takes more than one electron at once (negative U), and there the charge +1 lies 1.87 eV higher. (0/−1) lies 3.57 eV above the valence-band top and 2.97 eV below the conduction-band bottom. (−1/−2) lies 5.16 eV above the valence-band top and 1.38 eV below the conduction-band bottom.", "Counting from the valence-band top, the study from r²SCAN's energies, in the same gap, has (+4/+2) at 1.35 eV; (+2/0) at 2.70 eV; (0/−1) at 3.59 eV; (−1/−2) at 5.22 eV.", "At a charge of −2, it has 1 P at 1.62 Å and 1 Ge at 1.82 Å, where O had 1 P at 1.56 Å and 1 Ge at 1.89 Å, and lies 0.3 Å off the site. At a charge of −1, with one unpaired electron and 75% of the atoms' spin on one C, it has 1 P at 1.68 Å and 1 Ge at 1.89 Å, where O had 1 P at 1.56 Å and 1 Ge at 1.89 Å. At a charge of 0, with two unpaired electrons and 78% of the atoms' spin on one C, it has 1 P at 1.72 Å and 1 Ge at 1.94 Å, where O had 1 P at 1.56 Å and 1 Ge at 1.89 Å. At a charge of +2, it has 2 O at 1.42 Å and 1 Ge at 1.91 Å, where O had 1 P at 1.56 Å and 1 Ge at 1.89 Å (of which 1 P is now 1.88 Å away), and lies 1.6 Å off the site, and one O atom has moved 1.0 Å towards the defect's site. At a charge of +4, it has 1 O at 1.14 Å, where O had 1 P at 1.56 Å and 1 Ge at 1.89 Å (of which 1 Ge is now 2.44 Å away and 1 P is now 2.91 Å away), and lies 0.4 Å off the site, and one P atom has moved 2.1 Å away from the defect's site.", "At a charge of +4, HSE06 leaves a force of 0.8 eV/Å, net of any in the perfect cell, on an atom, so that state might gain up to some tenths of an eV by relaxing.", "No charge more positive than +4 was calculated, though it may reach one, so a level may be missing. Each charge's spin was chosen at a k-point that splits degenerate levels, and in PBEsol unless another came close there, so a higher one may be the true one. Only the nearest neighbours are listed, so longer bonds may be left out.", "In the study in r²SCAN, the last electron at a charge of −2 is bound hardly more deeply, if at all, than one that traps itself in the perfect crystal, which gains 1.20 eV with its self-interaction avoided. So it may belong or pass to the host, and that charge may not be stable. HSE06 often makes so wide a gap too narrow, by a few tenths of an eV or, in the widest, by over 2 eV, so levels may lie further from one edge or both than is given, and one just inside the true gap may be missed."]}, "run_times": {"this_property": ["Our DFT code, r²SCAN single point (12 atoms, 64 k-points): 8 s on 4 vCPUs (AMD EPYC).", "Our DFT code, HSE06 single point with band energies (12 atoms, 36 k-points, bands at 2 k-points): 40 s on 16 vCPUs (AMD EPYC).", "Our DFT code, r²SCAN single point with band energies (12 atoms, 147 k-points, bands at 4 k-points): 11 s on 4 vCPUs (AMD EPYC).", "Our DFT code, r²SCAN DFPT Γ-point phonons, permittivity and Born charges with their ground state (12 atoms, 64 k-points, further k-points of its own for the field's response): 19 s on 16 vCPUs (AMD EPYC).", "pydefect, finite-size charge corrections, 33 runs: 2 to 5 s each on 4 vCPUs, summing to 82 s.", "Its runs, timed or not, include those on the perfect crystal, and the semilocal search for the defect's structures."]}}